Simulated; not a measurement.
{"formula": "SnSiSe4", "space_group": "P-42c", "property": "refractive index and optical absorption", "method": {"name": "r²SCAN+rVV10 by independent particles, moved to HSE06's gap, without excitons, local fields, phonons or spin–orbit coupling", "program": "dft", "known_error": "In our tests on 54 crystals with direct gaps over 1.2 eV, it missed the refractive index measured below the gap by 3% on average, while Abbe numbers were about a quarter too high, and absorption near the edge was often only half the measured."}, "notes": ["The onsets share the error of HSE06's gap. In our tests on 150 semiconductors to which it gave 1 to 4 eV, HSE06 missed the measured gap by 0.3 eV on average, and was up to about 1 eV too narrow in ionic ones."], "caution": "Some of these results are doubtful; see the notes after them.", "structure": {"cell": {"a": 5.861, "c": 9.689}, "sites": [["Sn", "2e", 0, 0, 0], ["Si", "2b", 0.5, 0, 0.25], ["Se", "8n", 0.2544, 0.2829, 0.6296]], "relaxed_in": "r²SCAN+rVV10", "starting_structure": "a calculated one from the Alexandria database"}, "values": {"refractive_index_at_long_wavelengths": 2.65, "electronic_permittivity": 7.0, "refractive_index_at_589_nm": 2.9, "refractive_index_at_589_nm_by_polarisation": {"across c": 2.96, "along c": 2.78}, "birefringence_at_long_wavelengths": 0.091, "birefringence_at_589_nm": 0.18, "abbe_number": null, "onset_of_direct_absorption_at_1_per_μm_eV": 1.48, "onset_above_band_gap_eV": 0.25, "onset_of_direct_absorption_at_10_per_μm_eV": 2.8, "direct_absorption_at_589_nm_per_μm": 4.1, "efficiency_of_an_ideal_solar_cell_0.5_μm_thick_by_direct_absorption_percent": 25.7}, "ground_state": {"method": "r²SCAN+rVV10", "program": "dft", "energy_above_hull_meV_per_atom": 33, "magnetic_order": "none"}, "notes_on_the_results": {"notes": ["Every transition is moved up by 0.51 eV, which makes the least direct gap 1.30 eV, as in HSE06. The band gap in HSE06 is 1.23 eV, and without phonons nothing is absorbed between the two.", "The transition across r²SCAN+rVV10's least direct gap, at Γ, is weak: its Kane energy 2|p|²/m is 0.67 eV, as a mean over polarisations (0.00 across c and 2.0 along c). The first transition at that point whose mean Kane energy is 1 eV or more lies 0.71 eV higher.", "Some polarisation reaches 1 per μm at 1.35 eV, and at 1.56 eV all of them do, a spread of 0.21 eV. By axis, it is first reached at 1.56 eV across c and 1.35 eV along c.", "Up to 8 eV, the mean ε₂, smoothed, has a peak of 11 at 6.0 eV.", "Light of 589 nm lies above the direct gap, so the index there is the real part of a complex one, which we haven't tested and which can change fast with the wavelength. The mean index rises by 0.0516 from 656 to 486 nm, for an Abbe number of 36.9, which doesn't count, since the crystal absorbs at or near those wavelengths.", "Sunlight (AM1.5G) offers 38.4 mA/cm² above the band gap of 1.23 eV, of which a film 500 nm thick on a mirror, with no reflection at its front, absorbs 30.0 by direct transitions. With only the radiative loss of a perfect absorber with that gap, a film's efficiency would be 25.7%.", "Spin–orbit coupling, which is left out, narrows the least direct gap by 0.05 eV, and may move the onsets by as much.", "The remaining notes are on the crystal's structure and ground state.", "At its size, the gap in r²SCAN+rVV10 is typically 20 to 40% too narrow, by our tests, and can be under half the real one."]}, "run_times": {"this_property": ["HSE06 single point with band energies (12 atoms, 75 k-points, bands at 5 k-points): 55 s on 16 vCPUs (AMD EPYC).", "r²SCAN+rVV10 single point with independent-particle optics, 2 runs (12 atoms, 100 k-points): 38 s (1 k-point for the optics, 19 empty bands) and 8.8 min (60 empty bands) on 4 vCPUs (AMD EPYC).", "Together these used 53 vCPU-minutes."]}}